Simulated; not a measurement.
{"formula": "Mg2Co3O8", "space_group": "P-1", "property": "lattice thermal conductivity", "of": {"temperature_K": 600}, "method": {"name": "the phonons' Boltzmann equation with three-phonon, four-phonon and isotope scattering but none by spins, and wave-like tunnelling between branches, on forces from r²SCAN+U", "program": "The DFT code, phono3py 4.13 and FourPhonon 1.3, with our own scripts for the force constants", "known_error": "In our test of r²SCAN near 300 K on 44 crystals that are bonded in three dimensions, it lay typically 13% above single crystals' measured values and 50% above polycrystals', and one in ten was off by a factor of 2. None of those was a metal or a magnet, or held hydrogen."}, "notes": ["The crystal is taken as perfectly ordered, and any mixing of its elements on one kind of site, as in a solid solution, would usually lower the conductivity, and greatly if their masses differ widely.", "The conductivity is a mean over directions, for the perfect lattice as it is at 0 K, whether or not that survives to this temperature.", "The force constants were fitted to the forces in 70 randomly displaced supercells, with Born charges found by perturbation theory with PBEsol+U, on the crystal as relaxed in that, with a U of 3.32 eV on Co.", "The forces are those of the antiferromagnetic state that was calculated, at 0 K. Heat that the spins carry is left out, and so is their scattering of phonons. That scattering would lower the lattice's part, above all where the spins are disordered. In our test at 300 K, MnF₂, MnO and MnTe, and NiO and Fe₂O₃ with a U, came out at 0.7 to 1.4 times their measured conductivities, but Cr₂O₃ at 3.4 times.", "The strongest bonds set the cubic forces' share, which says little of a loosely held atom.", "The carriers' medians are weighted by the heat that each mode carries, and that of the free path needn't be the product of the other two. These medians follow whichever modes still carry the heat, so more scattering can raise them.", "Branches are counted from the lowest at each wavevector.", "The phonons' mesh has 567 wavevectors, and a listed mode's share of the heat is that of all its equivalent wavevectors together. The modes nearest Γ also stand for the longer waves that the mesh misses, so their shares, and those of the lowest frequencies, depend on the mesh.", "Tunnelling between branches is in the conductivity, and is left out of the shares of the heat and of the medians.", "An element's sites are numbered in the order in which the structure lists them.", "The heat capacity and the diffusivity too are the vibrations' alone.", "Wavevectors q are in the reciprocal axes of the conventional cell.", "The remaining notes are on the crystal's structure and ground state.", "In our tests on oxides, the gap in r²SCAN with a U missed measured ones by 0.5 eV on average, and was about as often too wide as too narrow.", "r²SCAN+U can choose the wrong magnetic order, or give one to a crystal that really has none.", "With a U, an order of the d orbitals can distort a crystal far more than it really does."], "structure": {"cell": {"a": 4.752, "b": 5.6, "c": 5.744, "alpha": 61.2, "beta": 72.34, "gamma": 89.64}, "sites": [["Mg", "2i", 0.1602, 0.7207, 0.5518], ["Co", "1a", 0, 0, 0], ["Co", "2i", 0.4954, 0.2587, 0.9977], ["O", "2i", 0.0975, 0.6644, 0.2201], ["O", "2i", 0.1007, 0.1161, 0.2225], ["O", "2i", 0.4147, 0.1, 0.79], ["O", "2i", 0.4356, 0.5967, 0.7877]], "relaxed_in": "r²SCAN+U (U = 2.3 eV on Co)", "starting_structure": "a calculated one from the Materials Project"}, "values": {"conductivity_W_per_m_K": 8.5, "conductivity_by_axis_W_per_m_K": {"a": 9.7, "b": 10, "c": 7.2}, "principal_conductivities_W_per_m_K": [5.7, 9.7, 10], "isotopically_pure_conductivity_W_per_m_K": 8.5, "conductivity_in_100_nm_grains_W_per_m_K": 6.5, "conductivity_by_axis_within_one_100_nm_grain_W_per_m_K": {"a": 7.4, "b": 7.9, "c": 5.3}, "frequency_below_which_heat_is_carried_in_100_nm_grains_cm-1": {"50%": 124, "90%": 268}, "percent_of_heat_by_the_lowest_three_branches_in_100_nm_grains": 77, "lattice_thermal_diffusivity_mm2_per_s": 2.2, "isochoric_heat_capacity_MJ_per_m3_K": 3.87, "heat_carriers": {"median_free_path_nm": 21, "median_speed_km_per_s": 4.5, "median_lifetime_ps": 4.2, "percent_of_heat_capacity_that_carries_half_the_heat": 0.99}, "frequency_below_which_heat_is_carried_cm-1": {"50%": 110, "90%": 235}, "percent_of_heat_by_frequency_cm-1": {"0 to 50": 11, "50 to 100": 35, "100 to 150": 27, "150 to 200": 13, "200 to 250": 6, "250 to 300": 3, "300 to 350": 1, "over 350": 5}, "percent_of_heat_by_branch": {"1": 16, "2": 38, "3": 28, "4": 5, "5": 3, "6": 1, "7 to 39": 10}, "modes_that_carry_the_most_heat": [{"branch": 2, "at": "q = (0, 1/9, 1/7)", "equivalent_wavevectors": 2, "frequency_cm-1": 43, "speed_km_per_s": 5.0, "lifetime_ps": 33, "percent_of_heat": 2.3}, {"branch": 3, "at": "q = (1/9, 0, 0)", "equivalent_wavevectors": 2, "frequency_cm-1": 64, "speed_km_per_s": 7.9, "lifetime_ps": 13, "percent_of_heat": 2.1}, {"branch": 3, "at": "q = (1/9, −1/9, 0)", "equivalent_wavevectors": 2, "frequency_cm-1": 84, "speed_km_per_s": 8.0, "lifetime_ps": 13, "percent_of_heat": 2.0}, {"branch": 3, "at": "q = (0, 0, 1/7)", "equivalent_wavevectors": 2, "frequency_cm-1": 78, "speed_km_per_s": 7.5, "lifetime_ps": 12, "percent_of_heat": 1.8}, {"branch": 3, "at": "q = (0, 1/9, 0)", "equivalent_wavevectors": 2, "frequency_cm-1": 58, "speed_km_per_s": 7.9, "lifetime_ps": 12, "percent_of_heat": 1.8}, {"branch": 3, "at": "q = (1/9, 1/9, 1/7)", "equivalent_wavevectors": 2, "frequency_cm-1": 84, "speed_km_per_s": 7.8, "lifetime_ps": 11, "percent_of_heat": 1.7}, {"branch": 2, "at": "q = (1/9, 0, 1/7)", "equivalent_wavevectors": 2, "frequency_cm-1": 49, "speed_km_per_s": 4.6, "lifetime_ps": 28, "percent_of_heat": 1.7}, {"branch": 2, "at": "q = (1/9, −1/9, 0)", "equivalent_wavevectors": 2, "frequency_cm-1": 51, "speed_km_per_s": 4.9, "lifetime_ps": 28, "percent_of_heat": 1.6}], "heat_capacity_weighted_anharmonic_linewidth_percent_of_frequency": 2.2, "cubic_forces_at_classical_thermal_displacements_percent_of_harmonic": 20, "four_phonon_percent_of_heat_carrying_phonons_scattering": 9, "tunnelling_percent_of_conductivity": 7}, "ground_state": {"method": "r²SCAN+U", "program": "dft", "energy_above_hull_meV_per_atom": 90, "magnetic_order": "antiferromagnetic"}, "notes_on_the_results": {"notes": ["The direction of the lowest principal value lies 5° from the normal to a and b.", "The conductivity would be 9% higher without four-phonon scattering, and unchanged in the relaxation-time approximation.", "Our own correction for the longest sound waves, which phono3py's mesh samples poorly, gives 12% of the conductivity.", "The grains' walls are taken to scatter every phonon. The conductivity in grains includes 0.61 W/(m K) of tunnelling, which was calculated again with the walls' scattering added to the modes' widths. The values by axis within one grain include tunnelling.", "Tunnelling isn't calculated again for the mean values without four-phonon scattering and with one isotope of each element, but is held at 0.61 W/(m K).", "By the fitted force constants, the lowest optical mode at Γ is 228 cm⁻¹, with 51% of its kinetic energy on Co (51% on Co2), 28% on Mg and 21% on O; and the lowest mode of the waves that double the cell, at q = (0, 0, 1/2), is 70 cm⁻¹, moving the atoms mostly along b, with 59% of its kinetic energy on Co (41% on Co2 and 18% on Co1) and 39% on O (12% on O4 and 11% on O3). A mode can be low because its atoms are heavy, so these shares needn't show which atom is held most loosely.", "A separate calculation of its harmonic spectrum, by frozen waves, found no imaginary mode at its own wavevectors.", "The remaining notes are on the crystal's structure and ground state.", "The crystal's relaxation began in space group C2/m with 13 atoms in the primitive cell, and didn't keep that symmetry.", "Another structure of this formula, one from the Materials Project in space group P6_3mc, lies 12 meV per atom below the crystal."]}, "run_times": {"this_property": ["Drawing of randomly displaced supercells: 5 s on 4 vCPUs (Intel Xeon).", "r²SCAN+U single point, 10 runs (spin-polarised): from 1.8 min (104 atoms, 6 k-points) to 10 min (130 atoms, 6 k-points) on 4 vCPUs, summing to 51 min.", "r²SCAN+U single point, 55 runs (spin-polarised): from 42 s (78 atoms, 2×2×2 k-mesh) to 16 min (130 atoms, 8 k-points) on 16 vCPUs, summing to 2.2 h.", "r²SCAN+U single point, 9 runs (spin-polarised): from 4 s (78 atoms, 2×2×2 k-mesh) to 14 s (130 atoms, 2×2×2 k-mesh) on one H100 GPU, summing to 61 s.", "PBEsol+U single point, 2 runs (26 atoms, spin-polarised): 10 s (32 k-points) and 19 s (168 k-points) on 16 vCPUs (AMD EPYC).", "PBEsol+U single point (26 atoms, 32 k-points, spin-polarised): 11 s on 4 vCPUs (Intel Xeon 6975P-C).", "PBEsol+U search for the lowest filling of the orbitals (26 atoms, 12 k-points, spin-polarised, light settings): 52 s on 4 vCPUs (AMD EPYC).", "PBEsol+U relaxation (26 atoms, 32 k-points, spin-polarised, 7 steps): 28 s on 4 vCPUs (Intel Xeon 6975P-C).", "PBEsol+U single point with band energies, 3 runs (26 atoms, 168 k-points, spin-polarised): from 20 s (bands at 59 k-points) to 31 s (bands at 34 k-points) on 16 vCPUs (AMD EPYC), summing to 80 s.", "PBEsol+U DFPT permittivity and Born charges with their ground state (26 atoms, 105 k-points, 192-point k-mesh for the field's response in a reduced basis, spin-polarised): 4.2 min on 32 vCPUs (AMD EPYC).", "phono3py and FourPhonon, phonon Boltzmann transport with three-phonon scattering and randomly sampled four-phonon processes, after a fit of force constants to given forces (13 atoms, 567 three-phonon q-points): 7.1 min on 16 vCPUs (AMD EPYC).", "Together these used 44 vCPU-hours and 61 s of an H100."]}}